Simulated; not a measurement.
{"series": "Core levels after adsorption of the compounds MH3 on bare Ir(111)", "what_changes": "the central atom M", "about": "These values are gathered from the members' own records, and the series may have further members that aren't given here. A pair of members is compared in the methods that have both. The methods disagree on it if two put it in opposite orders, each by more than any stated margin, and it's otherwise too close to tell if one is within that margin. Signs are counted likewise. A percentage is null where the mean size is within the margin. Agreement between methods doesn't show that they're right.", "quantities": [{"quantity": "shift of the named atom's line from the free molecule's, in eV", "methods_and_checks": ["Plane-wave PAW DFT in VASP 6.6.1, as the difference of total energies with and without a core hole, corrected on a surface for the hole's periodic images. Each functional takes the same structure, which r²SCAN+rVV10 in our DFT code relaxed, mostly from a learned potential's proposal. Each element's binding energies are tied to one measured line, so the functionals' agreement on their size shows little, and it's their changes between members that test them. The runs have a frozen core, and on our test molecules r²SCAN's 2p shifts of Al, Si, P and S were on average 6 to 7% larger than all-electron PySCF's, by up to 0.6 eV, and some metals' were off by as large a share or more. A small shift whose initial- and final-state parts nearly cancel can be off by a larger one. A member with unlike atoms of an element gives the sort that its note names. Unless the quantity names an element, that atom can be of another element from one member to the next, as the one that binds comes first. Outside metals each face has its own zero, its vacuum level, so a change of binding energy between faces includes that of their potentials, and spectra wouldn't show it as it stands. Members can differ in their site and coverage, and their own records have the known errors."], "members": [{"member": "BH3", "note": "1s of B in BH3, bonded to 3 H, and to 3 Ir of the surface; counted from free BH3's B bonded to 3 H; its sort is unchecked against measurements", "r²SCAN": -3.19, "RPBE": -3.43, "PBEsol": -3.21}, {"member": "PH3", "note": "2p3/2 of P in PH3, bonded to 3 H, and to Ir of the surface; counted from free PH3's P bonded to 3 H; its sort is unchecked against measurements", "r²SCAN": -0.62, "RPBE": -0.85, "PBEsol": -0.66}, {"member": "AsH3", "note": "3d5/2 of As in AsH3, bonded to 3 H, and to Ir of the surface; counted from free AsH3's As bonded to 3 H; its sort is unchecked against measurements", "r²SCAN": -0.76, "RPBE": -0.97, "PBEsol": -0.76}], "agreement": {"margin": 0.1, "all methods": {"on_each_member's_sign": {"agree": 3, "disagree": 0}, "on_each_pair's_order": {"agree": 2, "disagree": 0, "too_close_to_tell": 1}}, "RPBE against r²SCAN": {"on_each_member's_sign": {"agree": 3, "disagree": 0}, "on_each_pair's_order": {"agree": 3, "disagree": 0}, "mean_difference": -0.227, "mean_absolute_difference_as_percent_of_the_mean_size": 14.9, "mean_absolute_difference_in_changes_between_members_as_percent_of_their_mean_size": 1.2}, "PBEsol against r²SCAN": {"on_each_member's_sign": {"agree": 3, "disagree": 0}, "on_each_pair's_order": {"agree": 2, "disagree": 0, "too_close_to_tell": 1}, "mean_difference": -0.02, "mean_absolute_difference_as_percent_of_the_mean_size": 1.3, "mean_absolute_difference_in_changes_between_members_as_percent_of_their_mean_size": 1.6}}}, {"quantity": "shift from the substrate's own line, of a surface atom that the species has changed, in eV", "methods_and_checks": ["Plane-wave PAW DFT in VASP 6.6.1, as the difference of total energies with and without a core hole, corrected on a surface for the hole's periodic images. Each functional takes the same structure, which r²SCAN+rVV10 in our DFT code relaxed, mostly from a learned potential's proposal. Each element's binding energies are tied to one measured line, so the functionals' agreement on their size shows little, and it's their changes between members that test them. The runs have a frozen core, and on our test molecules r²SCAN's 2p shifts of Al, Si, P and S were on average 6 to 7% larger than all-electron PySCF's, by up to 0.6 eV, and some metals' were off by as large a share or more. A small shift whose initial- and final-state parts nearly cancel can be off by a larger one. A member with unlike atoms of an element gives the sort that its note names. Unless the quantity names an element, that atom can be of another element from one member to the next, as the one that binds comes first. Outside metals each face has its own zero, its vacuum level, so a change of binding energy between faces includes that of their potentials, and spectra wouldn't show it as it stands. Members can differ in their site and coverage, and their own records have the known errors."], "members": [{"member": "BH3", "note": "4f7/2 of surface Ir bonded to H and 9 Ir, and to B of the species; its sort is unchecked against measurements", "r²SCAN": -0.14, "RPBE": -0.15, "PBEsol": -0.15}, {"member": "PH3", "note": "4f7/2 of surface Ir bonded to 9 Ir, and to P of the species; its sort is unchecked against measurements", "r²SCAN": -0.08, "RPBE": -0.1, "PBEsol": -0.12}, {"member": "AsH3", "note": "4f7/2 of surface Ir bonded to 9 Ir, and to As of the species; its sort is unchecked against measurements", "r²SCAN": -0.12, "RPBE": -0.13, "PBEsol": -0.15}], "agreement": {"margin": 0.1, "all methods": {"on_each_member's_sign": {"agree": 2, "disagree": 0, "too_close_to_tell": 1}, "on_each_pair's_order": {"agree": 0, "disagree": 0, "too_close_to_tell": 3}}, "RPBE against r²SCAN": {"on_each_member's_sign": {"agree": 2, "disagree": 0, "too_close_to_tell": 1}, "on_each_pair's_order": {"agree": 0, "disagree": 0, "too_close_to_tell": 3}, "mean_difference": -0.0133, "mean_absolute_difference_as_percent_of_the_mean_size": 11.8, "mean_absolute_difference_in_changes_between_members_as_percent_of_their_mean_size": null}, "PBEsol against r²SCAN": {"on_each_member's_sign": {"agree": 2, "disagree": 0, "too_close_to_tell": 1}, "on_each_pair's_order": {"agree": 0, "disagree": 0, "too_close_to_tell": 3}, "mean_difference": -0.0267, "mean_absolute_difference_as_percent_of_the_mean_size": 23.5, "mean_absolute_difference_in_changes_between_members_as_percent_of_their_mean_size": null}}}]}